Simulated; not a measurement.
{"formula": "NaZnAs", "space_group": "P4/nmm", "property": "Seebeck coefficient against doping and temperature", "of": {"carriers": "electrons"}, "method": {"name": "Boltzmann equation at a constant relaxation time, on HSE06's bands with spin–orbit coupling", "program": "The DFT code and BoltzTraP2 26.3.1", "known_error": "In our tests on 16 doped crystals with gaps under 1 eV in r²SCAN, it missed 66 measured coefficients by 20 μV/K in the median, and nine in ten by under 70. Our tests had bands that were fitted to HSE06's levels at fewer k-points."}, "notes": ["Each mass is that of one parabolic band with as many electrons and the same conductivity or Seebeck coefficient.", "The values without an axis are for grains of all orientations side by side.", "While one sign of carrier conducts, the coefficient depends on how the relaxation time changes with energy, and not on its length. The second set of values has scattering in proportion to the density of states, which in doped crystals missed measurements by more, nearly always falling short, and sometimes had the wrong sign.", "Doping only moves the Fermi level in the static crystal's bands, which is crude at 10²¹ per cm³. Phonon drag and polarons are left out, and whether the crystal can be so doped or so heated isn't calculated."], "caution": "Some of these results are doubtful; see the notes after them.", "values": {"net_doping_per_cm3": [1e+18, 1e+19, 1e+20, 1e+21], "seebeck_coefficient_microvolt_per_K": {"300 K": [-210, -97, -66, null], "600 K": [-362, -212, -124, null], "900 K": [-491, -312, -184, null]}, "seebeck_coefficient_with_scattering_by_density_of_states_microvolt_per_K": {"300 K": [-155, -2, -20, null], "600 K": [-244, -69, -7, null], "900 K": [-325, -139, -21, null]}, "seebeck_coefficient_by_axis_microvolt_per_K": {"a": {"300 K": [-212, -110, -69, null], "600 K": [-378, -228, -127, null], "900 K": [-506, -326, -186, null]}, "c": {"300 K": [-206, -64, -47, null], "600 K": [-319, -157, -101, null], "900 K": [-435, -259, -168, null]}}, "conductivity_over_relaxation_time_1e18_per_ohm_m_s": {"300 K": [0.26, 2.1, 12, null], "600 K": [0.2, 1.7, 12, null], "900 K": [0.15, 1.4, 11, null]}, "conductivity_over_relaxation_time_by_axis_1e18_per_ohm_m_s": {"a": {"300 K": [0.27, 2.3, 16, null], "600 K": [0.22, 2.0, 15, null], "900 K": [0.17, 1.7, 14, null]}, "c": {"300 K": [0.25, 1.8, 5.0, null], "600 K": [0.16, 1.2, 4.9, null], "900 K": [0.094, 0.81, 4.8, null]}}, "undoped_seebeck_coefficient_microvolt_per_K": {"600 K": -526, "900 K": -315}, "undoped_seebeck_coefficient_with_scattering_by_density_of_states_microvolt_per_K": {"600 K": -927, "900 K": -608}, "undoped_seebeck_coefficient_by_axis_microvolt_per_K": {"a": {"600 K": -421, "900 K": -254}, "c": {"600 K": -889, "900 K": -616}}, "undoped_conductivity_over_relaxation_time_1e18_per_ohm_m_s": {"600 K": 6.3e-05, "900 K": 0.0054}, "undoped_conductivity_over_relaxation_time_by_axis_1e18_per_ohm_m_s": {"a": {"600 K": 7.4e-05, "900 K": 0.0068}, "c": {"600 K": 4.3e-05, "900 K": 0.0027}}, "undoped_carriers_of_each_sign_per_cm3": {"600 K": 240000000000000.0, "900 K": 2.7e+16}, "fermi_level_above_the_conduction_band_bottom_eV": {"300 K": [0.02, 0.13, 0.29, null], "600 K": [-0.06, 0.08, 0.27, null], "900 K": [-0.18, 0.0, 0.23, null]}, "conductivity_mass_in_electron_masses": {"300 K": [0.11, 0.13, 0.23, null], "600 K": [0.14, 0.17, 0.24, null], "900 K": [0.19, 0.2, 0.26, null]}, "seebeck_mass_in_electron_masses": {"300 K": [0.1, 0.16, 0.48, null], "600 K": [0.18, 0.25, 0.51, null], "900 K": [0.33, 0.38, 0.6, null]}, "highest_power_factor_over_relaxation_time_1e10_W_per_m_K2_s": {"300 K": 8.0, "600 K": 36, "900 K": 83}, "doping_at_that_power_factor_per_cm3": {"300 K": 5e+20, "600 K": 6e+20, "900 K": 7e+20}, "seebeck_coefficient_at_that_power_factor_microvolt_per_K": {"300 K": -42, "600 K": -85, "900 K": -121}, "with_a_coefficient_of_at_least_100_microvolt_per_K": {"highest_power_factor_over_relaxation_time_1e10_W_per_m_K2_s": {"300 K": 1.7, "600 K": 21}, "doping_at_that_power_factor_per_cm3": {"300 K": 8e+18, "600 K": 2e+20}, "seebeck_coefficient_at_that_power_factor_microvolt_per_K": {"300 K": -100, "600 K": -101}}, "gap_of_these_bands_eV": 1.12}, "structure": {"origin_choice": 2, "cell": {"a": 4.141, "c": 7.053}, "sites": [["Na", "2c", 0.25, 0.25, 0.3512], ["Zn", "2a", 0.75, 0.25, 0], ["As", "2c", 0.25, 0.25, 0.7829]], "relaxed_in": "r²SCAN", "starting_structure": "a calculated one from the Materials Project"}, "ground_state": {"method": "r²SCAN", "program": "dft", "energy_above_hull_meV_per_atom": 0, "magnetic_order": "none"}, "notes_on_the_results": {"notes": ["HSE06's levels were calculated at every k-point. A rough fit to them, from r²SCAN's bands, served only to choose the first of those k-points.", "The bands have a gap of 1.12 eV, against a gap of 0.85 eV in r²SCAN with spin–orbit coupling.", "Within 0.3 eV of their bottom, the conduction bands have minima at Γ (one valley) and at Γ (one valley, 0.17 eV higher).", "The sums count the calculated bands' states within 1.2 eV of the band edges, with BoltzTraP2's limit on the Fermi function's argument (fd._FD_XMAX) set to 60. For the second set, our script finds the mean squared velocity at each energy in bins of 0.005 meV, on up to eight randomly shifted k-meshes.", "BoltzTraP2 interpolated the bands from 230 k-points that symmetry leaves distinct, and misses further points near the edges by about 1 meV. As a check, the sums were repeated with those further points in the interpolation, with other random shifts. That changes the given tables of Seebeck coefficients and conductivities by 1% or less, with a coefficient's size taken as at least 86 μV/K and at most 500.", "The undoped values hang on the gap, and the coefficient above all on the assumption that electrons and holes have the same relaxation time. At 600 and 900 K they hold only for a perfect crystal, since a real one's defects can outnumber so few carriers. At 300 K so few carriers cross the gap that they aren't given.", "A null Seebeck coefficient at one doping is where the Fermi level would lie over 0.5 eV beyond the gap, which wasn't calculated.", "The highest power factor is sought among the dopings of 10¹⁷ to 10²¹ per cm³ that give the coefficient the carriers' own sign, and leave the Fermi level within 0.5 eV of the gap. At 300, 600 and 900 K it is still rising at one of those limits. At 300 and 600 K its coefficient is under 100 μV/K in size, so the carriers' own conduction of heat would leave a poor thermoelectric.", "The remaining notes are on the crystal's structure and ground state.", "At its size, the gap in r²SCAN is typically 20 to 40% too narrow, by our tests, and can be under half the real one."]}, "run_times": {"this_property": ["r²SCAN+SOC single point with band energies, 4 runs (6 atoms, 150 k-points): from 7 s (bands at 42 k-points) to 14 s (bands at 119 k-points) on 16 vCPUs (AMD EPYC), summing to 40 s.", "r²SCAN+SOC single point with band energies, 2 runs (6 atoms, 150 k-points): 12 s (bands at 10 k-points) and 15 s (bands at 12 k-points) on 4 vCPUs (AMD EPYC).", "Gaussian-process model of a hybrid's correction to the bands, 5 runs: 1 s each on 4 vCPUs (Intel Xeon), summing to 5 s.", "HSE06+SOC single point with band energies, 4 runs (6 atoms, 75 k-points, light settings): from 47 s to 54 s (both of those: bands at 12 k-points) on 16 vCPUs (AMD EPYC), summing to 3.4 min.", "HSE06+SOC single point with band energies, 4 runs (6 atoms, 75 k-points, light settings): from 77 s (bands at 2 k-points) to 10 min (bands at 130 k-points) on 16 vCPUs (Intel Xeon), summing to 21 min.", "BoltzTraP2, band interpolation and Boltzmann transport, 2 runs (6 atoms, 7 bands): 24 s (258 irreducible k-points) and 30 s (230 irreducible k-points) on 4 vCPUs (AMD EPYC).", "BoltzTraP2, band interpolation and search for valleys (6 atoms, 7 bands, 230 irreducible k-points): 15 s on 4 vCPUs (AMD EPYC).", "Together these used 6.7 vCPU-hours."]}}